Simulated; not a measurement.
{"formula": "YICl2", "space_group": "C2/m", "property": "orbital make-up of the electronic states", "method": {"name": "r²SCAN+rVV10, with Löwdin's projections of the states", "program": "our DFT code", "known_error": "In our tests on 61 crystals, our DFT code and VASP agreed within 0.05 eV on a centre and 1 point on a share nine times in ten, but another choice of orbitals often changes a share by 10 to 60% of itself, and typically moves a centre by 0.1 eV, or by 0.3 for an early metal's d and 0.7 for a metal's p."}, "notes": ["Our DFT code projects the states on free atoms' orbitals, made orthogonal by Löwdin's method, and our own script averages over energy, so counts and shares are approximate.", "A shell's centre is the mean energy of the middle 80% of its filled states, over all its element's atoms, and its marks are the means around their 10% and 90% points. Its count includes its share of the bonds, so a formally empty shell has one too.", "Energies are from the valence-band top, and states are counted down to −17 eV. A shell may have gaps between its marks, so its centre is a mean and needn't be a level. Weight in a distant band can pull a mark far out, and the centre too.", "The shares of the highest filled and the lowest empty state are means over any states that are degenerate with them. Those within 0.3 eV can differ, since a flatter band nearby can outweigh that state.", "The rest of the states lies in shells that aren't named, such as most elements' outer s, or in no orbital, as between the atoms. Most metals' empty p shells aren't projected on, so their neighbours' counts and shares take in part of that weight.", "The d shell of Y is wide enough to take in part of the neighbours' states, so its weight in the filled states can be too high.", "These states are calculated without spin–orbit coupling, which would split I 5p.", "The remaining notes are on the crystal's structure and ground state.", "The gap of a halide in r²SCAN+rVV10 is typically 25 to 35% too narrow, by our tests.", "With spin–orbit coupling a gap in r²SCAN+rVV10 is usually too narrow, so it needn't be nearer the real one than the gap without."], "values": {"filled_shells": {"Y 4d": {"electrons_per_atom": 1.6, "centre_eV": null, "lower_mark_eV": null, "upper_mark_eV": -0.7}, "I 5p": {"electrons_per_atom": 5.3, "centre_eV": -0.73, "lower_mark_eV": -2.0, "upper_mark_eV": -0.1}, "Cl 3p": {"electrons_per_atom": 5.4, "centre_eV": -2.34, "lower_mark_eV": -3.2, "upper_mark_eV": -1.3}}, "shares_within_0.3_eV_of_the_valence_band_top_percent": {"I 5p": 87, "Cl 3p": 7, "Y 4d": 5, "the rest": 1}, "shares_within_0.3_eV_of_the_conduction_band_bottom_percent": {"Y 4d": 82, "Cl 3p": 6, "I 5p": 6, "the rest": 6}, "shares_of_the_highest_filled_state_percent": {"I 5p": 91, "Y 4d": 5, "Cl 3p": 4, "the rest": 1}, "shares_of_the_lowest_empty_state_percent": {"Y 4d": 82, "Cl 3p": 6, "I 5p": 6, "the rest": 7}}, "structure": {"cell": {"a": 6.738, "b": 12.883, "c": 6.453, "beta": 101.52}, "sites": [["Y", "4g", 0, 0.1686, 0], ["I", "4i", 0.2237, 0, 0.2785], ["Cl", "8j", 0.2767, 0.1888, 0.7659]], "relaxed_in": "r²SCAN+rVV10", "starting_structure": "a calculated one from the Open Quantum Materials Database"}, "ground_state": {"method": "r²SCAN+rVV10", "program": "our DFT code", "energy_above_hull_meV_per_atom": 22, "magnetic_order": "none"}, "notes_on_the_results": {"notes": ["Part of Y 4d lies far down, among the s bands, which pull its lower mark down to −13.2 eV, and can pull its centre too, which comes out at −3.33 eV, so neither is given as a value."]}, "run_times": {"this_property": ["Our DFT code, r²SCAN+rVV10 single point with density of states (8 atoms, 100 k-points, 900-point k-mesh for the density of states): 13 s on 16 vCPUs (AMD EPYC)."]}}